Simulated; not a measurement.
{"formula": "Zr3GeO8", "space_group": "I-42m", "property": "second-order optical susceptibility", "method": {"name": "r²SCAN perturbation theory to third order, for the electrons at low frequency with the ions held", "program": "The DFT code, with our own scripts for the figures over directions", "known_error": "In our tests on 17 crystals with gaps over 1.5 eV in r²SCAN, a main entry was typically 15% from the one measured with infrared light and at worst 3 times it, in NaNO₂, and small entries were far rougher."}, "notes": ["The response has local fields but no excitons, and keeps r²SCAN's own gap, which is about 4.8 eV on its k-mesh, though a mesh can miss the band edges.", "d is half of χ⁽²⁾, in Voigt's notation with x, y and z along a, b and c. Symmetry, and Kleinman's at low frequency, gives the entries that aren't listed, and all change sign in the inverted crystal.", "A powder's d is Kurtz and Perry's root mean square over orientations, which ignores phase matching. The largest d is a size, without its sign.", "A direction in square brackets is a lattice vector's.", "The remaining notes are on the crystal's structure and ground state.", "The gap in r²SCAN is typically 20 to 30% too narrow, by our tests."], "values": {"powder_d_pm_per_V": 3.25, "largest_d_with_pump_and_harmonic_polarised_alike_pm_per_V": 4.44, "light_polarised_for_that_d": "along [221]", "d_pm_per_V": {"d14": 3.84}, "refractive_indices_for_light_polarised": {"across c": 2.216, "along c": 2.131}, "miller_ratio_pm_per_V": 0.06}, "structure": {"cell": {"a": 5.015, "c": 10.493}, "sites": [["Zr", "2a", 0, 0, 0], ["Zr", "4d", 0, 0.5, 0.25], ["Ge", "2b", 0, 0, 0.5], ["O", "8i", 0.1961, 0.1961, 0.1598], ["O", "8i", 0.2132, 0.2132, 0.4113]], "relaxed_in": "r²SCAN", "starting_structure": "a measured one from the Crystallography Open Database"}, "ground_state": {"method": "r²SCAN", "program": "dft", "energy_above_hull_meV_per_atom": 2, "magnetic_order": "none"}, "notes_on_the_results": {"notes": ["Miller's ratio is the powder's d over the cube of the mean linear susceptibility. The run bounds its own numerical error at 0.05 pm/V in an entry of d."]}, "run_times": {"this_property": ["r²SCAN DFPT Raman tensors and χ⁽²⁾ with their ground state (12 atoms, 3×3×3 k-mesh, 288-point k-mesh for the field's response in a reduced basis): 9.8 min on 16 vCPUs (AMD EPYC)."]}}